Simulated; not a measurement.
{"subject": "a clean grain boundary", "material": "MgO (rock salt)", "boundary": "Σ3 (771)/(113)[1-10] asymmetric tilt boundary", "method": "Plane-wave PAW DFT in our DFT code, at 0 K, without vibrations or spin–orbit coupling. The cell is a periodic bicrystal of 140 atoms, with two equivalent boundaries about 15 Å apart. r²SCAN relaxed its atoms (to 0.01 eV/Å, from a shaken start in place of the program's test for saddles) and its third vector, with the other two held at r²SCAN's bulk lattice. The boundary's energy is the bicrystal's excess over the perfect crystal, on the same k-points in the plane. The work of separation is the energy to part one boundary into two faces in 2 times its repeat, so it has no plastic work and no larger reconstruction. The faces are as the cut leaves them, and may keep part of the boundary. They may also be rough, or rebuild within that repeat as they relax. r²SCAN relaxed the faces on a coarser mesh, and their energy is on one as fine as the bicrystal's. Wherever its k-points in the plane aren't the bicrystal's, the work counts from a further single point of the bicrystal on them. The values in HSE06 and PBEsol are single points on r²SCAN's structures, scaled evenly to each method's own bulk volume. The bicrystal's mesh has 11 k-points (7 in HSE06), a Gaussian smearing of 0.01 eV is extrapolated to none, and the smooth cutoff's middle is 540 eV in r²SCAN, 510 eV in HSE06 and 510 eV in PBEsol. The search for lower electronic states was on for these energies.", "search": "Potentials only proposed the structures. 1,745 trials, many with annealing, varied the grains' slide and the boundary's number of atoms, in one coincidence cell alone, at the crystal's own composition. Most ran on the learned potential NEP89, and the learned potential PET-MAD ranked the best. The first two searches, which were independent, ended on the same energy. r²SCAN relaxed 3 candidates, and this is the lowest that ended soundly, or the simplest within 0.003 J/m² plus 0.7% of it. The cut is the weaker in r²SCAN of the two weakest that the potential found in 616 trials, in the boundary's own repeat and a larger one. It tried flat and wavy cuts, and others from annealing which side each atom goes to, on a fitted count of broken bonds.", "lab_check": "Too few measurements could be compared to pass or fail our energies of oxides' boundaries. The mean error of r²SCAN was 0.83 J/m² for 2 loosely measured polycrystals, MgO and Al₂O₃ (45% of their size). Two or three ordered boundaries stood for each.", "our_tests": "These are of samples from all our crystals. Of 62 boundaries searched again, about three times as long and from other seeds, 4 fell by 3 to 5% in energy and no other by over 1%. In 30, grains 1.7 times as thick changed the energy by 1.3% on average (at most 6.5%), and the excess volume by 0.03 Å (10% of its mean). Relaxing 13 again, with no symmetry and the program's own tolerances and test for saddles, left 12 within 0.5%, while one grain of the other transformed. On six, VASP's r²SCAN was within 3% of our DFT code's in the work of separation, and in the energy within 4%, or 0.003 J/m² for a twin of 0.02.", "doubts": ["Its work of separation is an upper bound, as a larger repeat or a further search may find a weaker cut."], "geometry": {"disorientation_deg": 60, "lower_grain's_directions": {"x": "[1-10]", "y": "[1 1 -14]"}, "r²SCAN_lattice_constants_A": [4.204, 4.204, 4.204], "in_series": ["the misorientation of the (111) twin, on other planes through [1-10], at 29.5° (the plane's inclination to (111))"]}, "boundary_energy_J_m2": {"r²SCAN": 1.913, "HSE06": 1.867, "PBEsol": 1.796}, "work_of_separation_J_m2": {"r²SCAN": 2.66, "HSE06": 2.44, "PBEsol": 2.5}, "agreement": "The methods agree on the sign of the boundary's energy, and span 6% of r²SCAN's value. The methods agree on the sign of the work of separation, and span 8% of r²SCAN's value.", "r²SCAN_plain_faces": {"about": "r²SCAN relaxed the perfect crystal's slab, 14 Å thick or more and in its smallest repeat, at the flat cut on this plane that the potential found weakest. Where the grains' planes differ, it's the mean of their two slabs. Those faces may be polar, and then lie far above the reconstructed ones that a real crystal would have. The work to those faces is the work of that cleaving less the boundary's energy.", "work_of_cleaving_the_perfect_crystal_J_m2": 6.34, "work_of_separation_to_those_faces_J_m2": 4.43}, "r²SCAN_form": {"about": "A bond joins unlike atoms within 2.63 Å, so any between like atoms go uncounted. An atom is disturbed if its nearest shells, of twelve or more atoms, lie, as a root mean square, over a tenth of the shortest bond from their places in either grain. A hole's radius is the distance from its middle to the nearest nucleus. Counts are for one boundary.", "excess_volume_A3_per_A2": 0.42, "repeat_in_coincidence_cells": 1, "repeat's_area_A2": 44.0, "the_boundary's_plane_is": "no mirror or glide plane", "disturbed_atoms_per_nm2": 52.3, "net_bonds_missing_per_nm2": 13.6, "bonds_cut_in_separation_per_nm2": 28.4, "shortest_distances_A": {"bicrystal": {"Mg–Mg": 2.55, "Mg–O": 1.86, "O–O": 2.8}, "bulk": {"Mg–Mg": 2.97, "Mg–O": 2.1, "O–O": 2.97}}, "roomiest_hole's_radius_A": {"bicrystal": 2.01, "bulk": 1.82}}, "r²SCAN_sites": {"about": "The 12 most disturbed of the boundary's unlike sites, and then the bulk's.", "columns": ["element", "height_over_the_boundary_A", "in_each_repeat", "bonds", "shortest_bond_A", "mean_bond_A", "voronoi_volume_A3", "bader_charge_e"], "rows": [["Mg", -0.28, 1, 4, 1.86, 1.94, 10.6, 1.71], ["O", -0.89, 1, 6, 2.05, 2.14, 9.9, -1.73], ["O", 0.41, 1, 6, 2.05, 2.16, 10.0, -1.73], ["O", 1.68, 1, 5, 2.0, 2.04, 10.4, -1.72], ["Mg", 0.39, 1, 6, 2.0, 2.19, 10.3, 1.75], ["O", -0.15, 1, 4, 1.86, 1.96, 11.3, -1.71], ["O", -2.29, 1, 5, 1.91, 2.0, 9.6, -1.72], ["Mg", -0.34, 1, 6, 2.02, 2.14, 9.7, 1.74], ["Mg", -2.05, 1, 4, 1.91, 2.0, 10.9, 1.73], ["Mg", -0.99, 1, 6, 2.05, 2.14, 9.6, 1.74], ["Mg", -2.34, 1, 6, 2.08, 2.1, 9.2, 1.74], ["O", 1.53, 1, 6, 1.95, 2.16, 9.9, -1.75], ["Mg", "bulk", null, 6, 2.1, 2.1, 9.3, 1.74], ["O", "bulk", null, 6, 2.1, 2.1, 9.3, -1.74]]}, "band_edges_eV": {"about": "The bicrystal's levels are of its sampled k-points alone, which can miss their extremes by tenths of an eV, and a level within about 0.05 eV of an edge can't be told from it. The grains' edges are the perfect crystal's, aligned by the potentials at the atoms in their middles, and where the grains differ, the edge nearer to midgap is taken, and their offset alone narrows the cell's gap. A level beyond its edge, or a gap wider than the crystal's, comes from that sampling or the thin grains, and means only that no level was found in the gap there.", "r²SCAN": {"gap": 3.39, "the_perfect_crystal's_gap": 5.69, "highest_filled_level_over_the_valence_edge": 0.69, "lowest_empty_level_over_the_conduction_edge": -1.27, "upper_grain's_edges_over_the_lower's": 0.34}, "HSE06": {"gap": 4.31, "the_perfect_crystal's_gap": 6.55, "highest_filled_level_over_the_valence_edge": 0.64, "lowest_empty_level_over_the_conduction_edge": -1.27, "upper_grain's_edges_over_the_lower's": 0.34}, "PBEsol": {"gap": 2.66, "the_perfect_crystal's_gap": 4.62, "highest_filled_level_over_the_valence_edge": 0.63, "lowest_empty_level_over_the_conduction_edge": -1.03, "upper_grain's_edges_over_the_lower's": 0.3}}, "r²SCAN_other_forms": [{"repeat_in_coincidence_cells": 1, "boundary_energy_J_m2": 1.916, "excess_volume_A3_per_A2": 0.37}, {"repeat_in_coincidence_cells": 1, "boundary_energy_J_m2": 1.928, "excess_volume_A3_per_A2": 0.51}], "r²SCAN_structure": {"about": "The relaxed bicrystal, in Cartesian Å. One boundary lies at z = 15.21, and the other at about 0.", "cell": [[2.973, 0.0, 0.0], [-1.486, 14.788, 0.0], [1.486, -1.318, 30.423]], "atoms": ["O 1.49 10.18 0.44", "Mg 1.49 7.84 0.55", "O 1.49 5.78 0.81", "Mg 1.49 3.79 0.99", "O 1.49 1.20 1.05", "Mg 0.00 14.04 1.60", "O 0.00 12.14 1.84", "Mg 0.00 10.05 1.90", "O 0.00 7.99 2.09", "Mg 0.00 5.93 2.25", "O 0.00 3.68 2.49", "Mg 0.00 1.62 2.74", "O 1.49 14.36 2.94", "Mg 1.49 12.19 3.18", "O 1.49 10.16 3.43", "Mg 1.49 8.10 3.56", "O 1.49 5.99 3.75", "Mg 1.49 3.90 3.96", "O 1.49 1.77 4.16", "Mg 0.00 14.47 4.46", "O 0.00 12.41 4.69", "Mg 0.00 10.30 4.87", "O 0.00 8.21 5.07", "Mg 0.00 6.14 5.24", "O 0.00 4.03 5.44", "Mg 2.97 1.95 5.67", "O 2.97 -0.14 5.90", "Mg 1.49 12.53 6.14", "O 1.49 10.46 6.36", "Mg 1.49 8.36 6.54", "O 1.49 6.27 6.73", "Mg 1.49 4.19 6.93", "O 1.49 2.09 7.14", "Mg 1.49 0.00 7.38", "O 0.00 12.70 7.63", "Mg 0.00 10.59 7.83", "O 0.00 8.52 8.03", "Mg 0.00 6.43 8.22", "O 0.00 4.33 8.40", "Mg 2.97 2.26 8.62", "O 2.97 0.14 8.86", "Mg 1.49 12.84 9.09", "O 1.49 10.76 9.32", "Mg 1.49 8.65 9.52", "O 1.49 6.57 9.69", "Mg 1.49 4.49 9.89", "O 1.49 2.38 10.07", "Mg 1.49 0.32 10.31", "O 0.00 13.01 10.60", "Mg 0.00 10.88 10.80", "O 0.00 8.80 11.01", "Mg 0.00 6.68 11.20", "O 2.97 4.63 11.33", "Mg 2.97 2.60 11.59", "O 2.97 0.43 11.82", "Mg 1.49 13.17 12.02", "O 1.49 11.10 12.27", "Mg 1.49 8.86 12.51", "O 1.49 6.80 12.67", "Mg 1.49 4.73 12.87", "O 1.49 2.64 12.93", "Mg 1.49 0.75 13.16", "O 0.00 13.59 13.71", "Mg 0.00 11.00 13.77", "O 0.00 9.01 13.95", "Mg 0.00 6.95 14.22", "O 2.97 4.61 14.33", "Mg 1.49 3.16 14.87", "Mg 1.49 13.14 14.93", "O 1.49 11.28 15.06", "O 2.97 1.62 15.44", "Mg 1.49 9.35 15.60", "O 1.49 6.74 15.62", "Mg 2.97 5.38 16.22", "Mg 1.49 0.54 16.33", "O 1.49 13.87 16.74", "O 1.49 3.95 16.84", "O 0.00 8.91 16.89", "Mg 1.49 7.58 17.49", "Mg 2.97 2.73 17.53", "Mg 0.00 12.44 17.59", "O 1.49 1.34 18.13", "O 2.97 6.21 18.15", "O 1.49 11.28 18.23", "Mg 0.00 9.86 18.66", "Mg 1.49 4.94 18.80", "Mg 2.97 0.00 18.84", "O 0.00 13.49 19.40", "O 1.49 8.51 19.41", "O 2.97 3.57 19.41", "Mg 2.97 7.19 20.04", "Mg 1.49 12.08 20.08", "Mg 1.49 2.27 20.08", "O 2.97 0.91 20.69", "O 1.49 5.82 20.69", "O 0.00 10.77 20.71", "Mg 1.49 9.41 21.28", "Mg 1.49 -0.44 21.34", "Mg 2.97 4.51 21.34", "O 2.97 8.08 21.95", "O 1.49 3.15 21.95", "O 1.49 13.02 21.96", "Mg 0.00 11.64 22.58", "Mg 1.49 6.74 22.59", "Mg 2.97 1.83 22.60", "O 1.49 0.45 23.23", "O 1.49 10.32 23.23", "O 2.97 5.39 23.23", "Mg 2.97 8.96 23.84", "Mg 2.97 -0.88 23.85", "Mg 1.49 4.06 23.91", "O 2.97 2.70 24.48", "O 1.49 7.65 24.49", "O 0.00 12.56 24.50", "Mg 1.49 11.20 25.10", "Mg 1.49 1.39 25.11", "Mg 2.97 6.28 25.15", "O 2.97 9.90 25.77", "O 1.49 4.96 25.78", "O 2.97 -0.02 25.79", "Mg 0.00 13.47 26.35", "Mg 1.49 8.53 26.39", "Mg 2.97 3.61 26.53", "O 1.49 2.19 26.95", "O 2.97 7.26 27.03", "O 1.49 12.13 27.05", "Mg 2.97 1.03 27.60", "Mg 2.97 10.74 27.65", "Mg 1.49 5.89 27.70", "O 2.97 4.56 28.29", "O 1.49 9.52 28.34", "O 1.49 -0.40 28.45", "Mg 1.49 12.93 28.86", "Mg 2.97 8.09 28.96", "O 1.49 6.73 29.57", "Mg 1.49 4.12 29.59", "O 2.97 11.85 29.75", "O 1.49 2.19 30.12", "Mg 1.49 0.33 30.26", "Mg 1.49 10.31 30.31"]}, "run_times": ["search for the boundary's low forms, on the learned potential NEP89 (in LAMMPS) and the learned potential PET-MAD, 2 runs: 888 to 1,409 s each on 16 vCPUs (Intel Xeon).", "r²SCAN relaxation of the bulk, in our DFT code (2 atoms): 5 s on 16 vCPUs (AMD EPYC).", "r²SCAN relaxation of one form of the boundary, with single points of it and of the perfect crystal, in our DFT code, 3 runs (140 to 150 atoms): 117 to 273 s each on 16 vCPUs (AMD EPYC, Intel Xeon).", "r²SCAN single points of the bicrystal and the perfect crystal, in our DFT code (140 atoms): 271 s on 16 vCPUs (AMD EPYC).", "search for the weakest cut, on the learned potential PET-MAD, 2 runs (140 to 280 atoms): 138 to 352 s each on 16 vCPUs (AMD EPYC, Intel Xeon).", "r²SCAN relaxation and single point of the cleaved cell, in our DFT code, 2 runs (140 atoms): 5,401 to 10,044 s each on 16 vCPUs (Intel Xeon).", "r²SCAN relaxation and single point of the cleaved cell, in our DFT code, 5 runs (68 to 280 atoms): 27 to 74 s each on one H100.", "search for the weakest cut, which found no neutral one: 24 s on 16 vCPUs (AMD EPYC).", "search for the weakest cut, by annealing on broken bonds and then on the learned potential PET-MAD (280 atoms): 1,084 s on 16 vCPUs (Intel Xeon).", "r²SCAN single point of the bicrystal, on the k-points of its wider cleaved cell, in our DFT code (140 atoms): 16 s on one H100.", "HSE06 relaxation of the bulk, in our DFT code (2 atoms): 25 s on 16 vCPUs (AMD EPYC).", "HSE06 single points of the bicrystal and the perfect crystal, in our DFT code (140 atoms): 80 s on one H100.", "HSE06 single point of the cleaved cell, in our DFT code (280 atoms): 98 s on one H100.", "HSE06 single point of the bicrystal, on the k-points of its wider cleaved cell, in our DFT code (140 atoms): 40 s on one H100.", "PBEsol relaxation of the bulk, in our DFT code (2 atoms): 5 s on 16 vCPUs (AMD EPYC).", "PBEsol single points of the bicrystal and the perfect crystal, in our DFT code (140 atoms): 17 s on one H100.", "PBEsol single point of the cleaved cell, in our DFT code (280 atoms): 21 s on one H100.", "PBEsol single point of the bicrystal, on the k-points of its wider cleaved cell, in our DFT code (140 atoms): 11 s on one H100.", "r²SCAN single points of the bicrystal and the perfect crystal, in our DFT code, 2 runs (148 to 150 atoms): 16 to 17 s each on one H100.", "search for the perfect crystal's weakest flat cut, on the learned potential PET-MAD (68 atoms): 54 s on 8 vCPUs (AMD EPYC).", "r²SCAN relaxation and single point of the cleaved cell, in our DFT code (24 atoms): 614 s on 8 vCPUs (Intel Xeon)."]}